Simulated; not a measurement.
{"formula": "TlTaOI4", "space_group": "C2", "property": "Bader charges", "method": {"name": "r²SCAN+rVV10, with Bader's analysis of the density", "program": "our DFT code", "known_error": "In our tests on over 100 crystals, our DFT code's and VASP's mean charges of an element differed by 0.01 e in the median, and by about 0.3 e at most, in perchlorates, where our DFT code's match a calculation with all the electrons."}, "notes": ["A Bader charge is not an oxidation state: in a salt it's usually smaller, and in an alloy it also counts how the atoms share the space.", "Our own script averages the atoms' charges, and gives any maximum of the density on a bond between two like atoms of a non-metal or metalloid to those atoms.", "The values leave out spin–orbit coupling.", "The remaining notes are on the crystal's structure and ground state.", "With spin–orbit coupling a gap in r²SCAN+rVV10 is usually too narrow, so it needn't be nearer the real one than the gap without."], "caution": "The crystal's structure or ground state is in some doubt; see the notes after the results.", "values": {"mean_charges_e": {"Tl": 0.61, "Ta": 2.34, "O": -1.18, "I": -0.44}, "mean_basin_volumes_Å3": {"Tl": 29.4, "Ta": 12.5, "O": 14.7, "I": 41.7}}, "structure": {"cell": {"a": 14.495, "b": 3.924, "c": 8.207, "beta": 106.79}, "sites": [["Tl", "2a", 0, 0, 0], ["Ta", "2b", 0, 0.5295, 0.5], ["O", "2b", 0, 0.0026, 0.5], ["I", "4c", 0.1405, 0.497, 0.3327], ["I", "4c", 0.1439, 0.4977, 0.8088]], "relaxed_in": "r²SCAN+rVV10", "starting_structure": "a calculated one, made by putting other elements into a structure from the Materials Project or the Crystallography Open Database and relaxing it with the learned potential PET-OMat"}, "ground_state": {"method": "r²SCAN+rVV10", "program": "our DFT code", "energy_above_hull_meV_per_atom": 0, "magnetic_order": "none"}, "notes_on_the_results": {"notes": ["The remaining notes are on the crystal's structure and ground state.", "At its size, the gap in r²SCAN+rVV10 is typically 20 to 40% too narrow, by our tests, and can be under half the real one."]}, "run_times": {"this_property": ["Our DFT code, r²SCAN+rVV10 single point with Bader charges (7 atoms, 200 k-points): 58 s on 4 vCPUs (Intel Xeon)."]}}